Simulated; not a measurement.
{"material": "YRhGe", "space_group": "Pnma (62)", "method": "Plane-wave PAW DFT in our DFT code, on a perfect, fully ordered crystal, which may really be disordered, or stable only at another pressure or temperature. The main method, r²SCAN, relaxed it at 0 K within its space group, and searched its primitive cell for a lower electronic or magnetic state. Its Fermi surface is in r²SCAN, PBEsol, LAK (the meta-GGA of Lebeda, Aschebrock and Kümmel), HSE06 and r²SCAN with spin–orbit coupling, all from that structure and any moments, with no further search. Spin–orbit coupling is left out unless it's named. The interpolated bands were cut into sheets at a row of energies, for a thermal mean at 295 K, and Chambers's formula was summed over the electrons' semiclassical orbits on them, without magnetic breakdown. Except in any section on phonons, the scattering isn't calculated. Every state is assumed to have either the same mean free path λ or the same relaxation time, whose size then cancels from the weak-field Hall coefficient.", "definitions": "The Hall tensor R is that of E = (R B) × J, and is negative for electrons. Its mean is a third of its trace. The Hall density is 1/|eR|, from that mean, and counts the carriers only for a single round pocket. ρλ is the resistivity times an equal path, and its mean is that of the mean conductivity. The Hall mobility is the size of the mean R over the mean resistivity, so in an anisotropic metal it mixes directions. It's left out where the anisotropy is extreme, or puts it above the mobility for every choice of axes. The ballistic conductance is per area of the named plane. x lies along a, y in the plane of a and b, and z at right angles to both.", "tests": "Our tests, as shares of a Hall tensor's largest component (or of 0.5e-10 m³/C, if that is more), for assumed scattering: in the main method, finer meshes and sheets moved about 4,000 metals' tensors at 0 K by a median 0.3%, about one in 100 by over 10%, and the worst by 56%. Our own sum over the triangles stands in for the orbits where the usual sheets failed, where ρλ differs over tenfold between directions, or where the tensors at 0 and 295 K lie very far apart. In PBEsol, VASP with BoltzTraP2 repeated 131 cells of up to 8 atoms within a median 2.5% for equal paths and 5% for equal times, though a tenth were over about 20% off, and the worst 73%. The finer settings moved the mean transverse magnetoresistance at 100 T nm by a median 0.3% of itself and up to 20%, where it's over 0.001%. HSE06's k-mesh is twice as coarse as the others', and neither it nor the phonons' meshes were tested.", "lab_check": "Our Hall coefficients missed their lab check, which was fixed beforehand for equal paths. In 15 nonmagnetic compounds at room temperature, two of them silicides and none an aluminide, the main method's differed from the measured ones by a median 59%, with one sign wrong, and 5 of 14 elements' signs were wrong too. For equal times the compounds' differed by 57%, with no sign wrong. With the phonons' own scattering they differed by 39%, with no sign wrong, in the 14 that gave a value. Most of the measurements are of films or were read off figures, and three doubtful ones were left out. Other studies of three of our worst misses, which we looked for only afterwards, differ from those used by up to tenfold and lie nearer to ours, so these figures may overstate our errors up to twofold.", "series": ["Crystals in Pnma with 4 Ge, 4 Rh and 4 X in the primitive cell: Hall coefficients", "Crystals in Pnma with 4 Ge, 4 Y and 4 X in the primitive cell: Hall coefficients", "Crystals in Pnma with 4 Rh, 4 Y and 4 X in the primitive cell: Hall coefficients"], "doubts": ["Some of these results are doubtful; see the notes after them."], "with_the_phonons'_scattering": "Its phonons weren't calculated, so its stability is unchecked too.", "Hall_coefficient_at_295_K_for_assumed_scattering_1e-10_m3_C": {"r²SCAN": {"equal_mean_free_paths": {"field along a": 3.08, "field along b": 2.17, "field along c": -4.3, "mean": 0.316}, "equal_relaxation_times": {"field along a": 2.65, "field along b": 2.27, "field along c": -2.94, "mean": 0.661}}, "PBEsol": {"equal_mean_free_paths": {"field along a": 3.0, "field along b": 2.24, "field along c": -3.78, "mean": 0.486}, "equal_relaxation_times": {"field along a": 1.94, "field along b": 2.07, "field along c": -3.09, "mean": 0.306}}, "LAK": {"equal_mean_free_paths": {"field along a": 3.08, "field along b": 2.46, "field along c": -4.5, "mean": 0.347}, "equal_relaxation_times": {"field along a": 2.82, "field along b": 2.51, "field along c": -3.0, "mean": 0.775}}, "HSE06": {"equal_mean_free_paths": {"field along a": 3.26, "field along b": 2.39, "field along c": -5.59, "mean": 0.021}, "equal_relaxation_times": {"field along a": 3.82, "field along b": 2.88, "field along c": -2.76, "mean": 1.31}}, "r²SCAN with spin–orbit coupling": {"equal_mean_free_paths": {"field along a": 3.16, "field along b": 2.48, "field along c": -4.33, "mean": 0.437}, "equal_relaxation_times": {"field along a": 2.77, "field along b": 2.49, "field along c": -2.89, "mean": 0.789}}}, "its_mean_for_equal_paths": {"sign": "It's within 0.05e-10 m³/C of zero in at least one method, so its sign is unsure.", "range_across_methods_1e-10_m3_C": 0.465, "as_percent_of_their_mean_size": 140.0}, "from_that_mean": {"PBEsol": {"sign": "as of holes", "Hall_density_1e22_per_cm3": 12.9, "Hall_density_per_atom": 2.4, "Hall_mobility_for_each_nm_of_path_cm2_V_s": 0.218}, "r²SCAN with spin–orbit coupling": {"sign": "as of holes", "Hall_density_1e22_per_cm3": 14.3, "Hall_density_per_atom": 2.67, "Hall_mobility_for_each_nm_of_path_cm2_V_s": 0.189}}, "by_band_in_r²SCAN_for_equal_paths": {"about": "The bands near the Fermi level, upwards in energy, but for those with next to no part. Two that a screw axis sticks together on a face of the zone count as one.", "bands": [{"percent_of_the_conductivity": 47.8, "part_of_the_mean_Hall_coefficient_1e-10_m3_C": 3.8}, {"percent_of_the_conductivity": 52.2, "part_of_the_mean_Hall_coefficient_1e-10_m3_C": -3.48}]}, "magnetoresistance": {"about": "The rise of the resistivity in a field, in % and to no finer than 0.001, for equal paths. It depends only on the field times the path. A mean is over fields and currents along x, y and z. These values have no lab check.", "transverse_mean": {"r²SCAN": {"100 T nm": 0.67, "1000 T nm": 22.0}, "PBEsol": {"100 T nm": 0.75, "1000 T nm": 23.0}, "LAK": {"100 T nm": 0.63, "1000 T nm": 22.0}, "HSE06": {"100 T nm": 0.6, "1000 T nm": 24.0}, "r²SCAN with spin–orbit coupling": {"100 T nm": 1.2, "1000 T nm": 28.0}}, "longitudinal_mean": {"r²SCAN": {"100 T nm": 0.34, "1000 T nm": 11.0}, "PBEsol": {"100 T nm": 0.4, "1000 T nm": 12.0}, "LAK": {"100 T nm": 0.3, "1000 T nm": 10.0}, "HSE06": {"100 T nm": 0.3, "1000 T nm": 11.0}, "r²SCAN with spin–orbit coupling": {"100 T nm": 0.32, "1000 T nm": 8.6}}, "in_r²SCAN_at_100_T_nm": {"field along x": {"current along x": 0.44, "current along y": 0.35, "current along z": 1.3}, "field along y": {"current along x": 0.46, "current along y": 0.14, "current along z": 0.77}, "field along z": {"current along x": 0.82, "current along y": 0.3, "current along z": 0.46}}}, "Fermi_surface": {"r²SCAN": {"rho_lambda_1e-16_ohm_m2": {"along a": 29.6, "along b": 16.8, "along c": 26.4, "mean": 22.9}, "mean_speed_1e5_m_s": 4.23, "ballistic_conductance_1e15_S_m2": {"(001)": 0.274, "(100)": 0.278, "(010)": 0.384, "(110)": 0.362, "(101)": 0.294, "(011)": 0.383, "(111)": 0.36}}, "PBEsol": {"rho_lambda_1e-16_ohm_m2": {"along a": 27.4, "along b": 16.6, "along c": 26.2, "mean": 22.3}, "mean_speed_1e5_m_s": 3.92, "ballistic_conductance_1e15_S_m2": {"(001)": 0.28, "(100)": 0.296, "(010)": 0.391, "(110)": 0.371, "(101)": 0.304, "(011)": 0.389, "(111)": 0.368}}, "LAK": {"rho_lambda_1e-16_ohm_m2": {"along a": 30.0, "along b": 17.0, "along c": 27.4, "mean": 23.3}, "mean_speed_1e5_m_s": 4.24, "ballistic_conductance_1e15_S_m2": {"(001)": 0.263, "(100)": 0.274, "(010)": 0.377, "(110)": 0.357, "(101)": 0.286, "(011)": 0.375, "(111)": 0.354}}, "HSE06": {"rho_lambda_1e-16_ohm_m2": {"along a": 33.0, "along b": 18.5, "along c": 29.5, "mean": 25.4}, "mean_speed_1e5_m_s": 4.79, "ballistic_conductance_1e15_S_m2": {"(001)": 0.245, "(100)": 0.251, "(010)": 0.349, "(110)": 0.328, "(101)": 0.263, "(011)": 0.346, "(111)": 0.325}}, "r²SCAN with spin–orbit coupling": {"rho_lambda_1e-16_ohm_m2": {"along a": 29.8, "along b": 16.9, "along c": 27.0, "mean": 23.1}, "mean_speed_1e5_m_s": 4.19, "ballistic_conductance_1e15_S_m2": {"(001)": 0.268, "(100)": 0.276, "(010)": 0.381, "(110)": 0.36, "(101)": 0.29, "(011)": 0.38, "(111)": 0.357}}}, "at_0_K": {"Hall_coefficient_1e-10_m3_C": {"r²SCAN": {"equal_mean_free_paths": {"field along a": 3.08, "field along b": 2.19, "field along c": -4.35, "mean": 0.309}, "equal_relaxation_times": {"field along a": 2.62, "field along b": 2.25, "field along c": -3.01, "mean": 0.619}}}, "largest_change_of_a_component_with_finer_meshes_and_sheets_in_r²SCAN": {"equal_mean_free_paths": {"1e-10_m3_C": 0.004, "percent_of_the_largest_component": 0.1}, "equal_relaxation_times": {"1e-10_m3_C": 0.004, "percent_of_the_largest_component": 0.1}}}, "copper_calculated_likewise": {"Hall_coefficient_at_295_K_1e-10_m3_C": {"with_the_phonons'_scattering": {"r²SCAN": -0.399, "PBEsol": -0.389, "RPBE": -0.477}, "equal_mean_free_paths": {"r²SCAN": -0.357, "PBEsol": -0.358, "LAK": -0.35, "HSE06": -0.375}, "equal_relaxation_times": {"r²SCAN": -0.452, "PBEsol": -0.453, "LAK": -0.444, "HSE06": -0.472}}, "transverse_magnetoresistance_at_100_T_nm_percent": {"r²SCAN": 0.027, "PBEsol": 0.027, "LAK": 0.027, "HSE06": 0.028}}, "structure_in_r²SCAN": {"conventional_cell": {"lengths_A": [6.9328, 4.2955, 7.5395], "angles_deg": [90.0, 90.0, 90.0]}, "primitive_vectors_A": [[6.9328, 0.0, 0.0], [0.0, 4.2955, 0.0], [0.0, 0.0, 7.5395]], "fractional_sites": [["Y", 0.002, 0.25, 0.1956], ["Y", 0.498, 0.75, 0.6956], ["Y", 0.998, 0.75, 0.8044], ["Y", 0.502, 0.25, 0.3044], ["Rh", 0.1545, 0.25, 0.5676], ["Rh", 0.3455, 0.75, 0.0676], ["Rh", 0.8455, 0.75, 0.4324], ["Rh", 0.6545, 0.25, 0.9324], ["Ge", 0.2904, 0.25, 0.8958], ["Ge", 0.2096, 0.75, 0.3958], ["Ge", 0.7096, 0.75, 0.1042], ["Ge", 0.7904, 0.25, 0.6042]]}, "notes_on_the_results": {"doubts": ["In HSE06 the program warned of a possible lower state, with a gap or unpaired spins, though true metals can get that warning too. None was searched for.", "In r²SCAN its bands' parts of the mean Hall coefficient for equal paths nearly cancel, so unequal scattering could change even its sign."]}, "run_times": ["r²SCAN relaxation of the crystal, with a search for lower electronic states, in our DFT code (12 atoms): 227 s on 32 vCPUs (AMD EPYC 9755).", "r²SCAN Fermi sheets at 295 K, with their orbits in a magnetic field, in our DFT code (12 atoms): 145 s on 16 vCPUs (Intel Xeon).", "r²SCAN Fermi sheets at 0 K, with their orbits in a magnetic field, in our DFT code, 2 runs (12 atoms): 23 to 94 s each on 16 vCPUs (AMD EPYC, Intel Xeon).", "PBEsol Fermi sheets at 295 K, with their orbits in a magnetic field, in our DFT code (12 atoms): 82 s on 16 vCPUs (AMD EPYC).", "LAK Fermi sheets at 295 K, with their orbits in a magnetic field, in our DFT code (12 atoms): 73 s on 16 vCPUs (AMD EPYC).", "HSE06 Fermi sheets at 295 K, with their orbits in a magnetic field, in our DFT code (12 atoms): 245 s on 16 vCPUs (Intel Xeon).", "r²SCAN with spin–orbit coupling Fermi sheets at 295 K, with their orbits in a magnetic field, in our DFT code (12 atoms): 503 s on 16 vCPUs (Intel Xeon)."]}